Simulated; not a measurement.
{"subject": "A step of wet etching: the Cd–Se bond of Cd(OH)(H₂O)₂–SeH, attacked in water by HF, with 3 further water molecules", "context": "The cluster is a free molecule that stands for one site of CdSe, with no lattice to hold it. A metal starts with at most four neighbours here, fewer than it has in many solids, and so may react far more easily than its film. Its levels include its uptake of water, which is taken to be fast, so they aren't like for like with a nonmetal's. It can take up only the case's own few waters, which it shares with any second metal, so it may still have too few. The etchant is met in dilute HF. Clusters and etchants are crossed systematically, so this needn't be a workable etch, and one step's rate isn't a film's etch rate.", "cluster_smiles": "[OH][Cd:1](<-[OH2])(<-[OH2])[SeH:2]", "etchant_smiles": "[FH:3]", "numbered_atoms": "1 is the centre, 2 leaves it, and 3 or an atom like it attacks. Protons on N, O, S and halogens are free to move, so the names are of the starting forms.", "total_charge": 0, "method": {"search": "A learned potential (OrbMol-v2), with a correction for the solvent that we fitted to DFT, searched at random for the complexes, intermediates and saddles, with protons passing directly or by way of the other molecules. It kept only paths on which the named etchant breaks the named bond, though a water may bind the centre too, and which leave the cluster's other bonds whole. So an attack by another of the molecules, on another bond or on a capping group may be faster. Most of that search ran on a quicker network that we taught to copy the potential, which then refined the lowest. A second search tried more of the waters on each metal, and other ways of sharing them and their protons, at the minima and saddles of the likelier paths, and a third did so again at those that then seemed to decide the barrier. DFT converged those that seemed clearly lower, and ωB97M-V chose among them. B3LYP-D4 binds each of a metal's ligands about 10 kJ/mol more weakly than ωB97M-V. That, and its liking for H₃O⁺, were then allowed for in choosing those forms, the paths and the side wells. All structures are closed shells, so no path by way of radicals, or of the solid's own electrons and holes, was searched.", "structures_and_vibrations": "B3LYP-D4 in PySCF, in a C-PCM continuum of water with SMD's radii (but at least 2 Å for metals), then converged the lowest candidates, followed each saddle downhill to both its ends by relaxations in short steps, and gave the vibrations, by differences of its forces. Its basis is def2-SVP on H to F, and def2-TZVP on heavier atoms without the main groups' f functions, with diffuse functions on N, chalcogens and halogens. Every structure, vibration and energy here is from DFT or beyond. ", "energies": "Final energies are single points by PySCF, in the def2-TZVPD basis with density fitting, in SMD's continuum of water at 25 °C, with SMD18's radii for Br and I and at least 2 Å for each metal. Elements past Kr have def2's scalar-relativistic core potentials, and there is no other relativity, no spin–orbit coupling and no counterpoise correction. The second continuum is C-PCM, with 1.2 times the van der Waals radii (1.32 Å for H, and at least 2.4 Å for metals) and no surface tensions. The values in a vacuum are on the same structures. There most ions with two or more negative charges don't bind their last electrons, which only the basis holds in. CCSD(T) is a composite estimate of its basis limit in a vacuum, with ωB97M-V's solvation energy added: Hartree–Fock in quadruple zeta, MP2's correlation extrapolated from triple and quadruple zeta (both by PySCF), and Psi4's DLPNO-CCSD(T) less its local MP2 in triple zeta, with its normal cut-offs, but for a tight one on pairs and looser ones on triples. The bases are jun-cc-pV(n+d)Z for H, B to F and Al to Cl, cc-pwCVnZ for the d block, and aug-cc-pwCVnZ less its highest diffuse shell for the heavier p block, with core potentials from Cu on. The d block's outer cores and the heavier p block's d shells are correlated, and other cores are frozen. On 14 small reactions of ours, the local approximation was 0.014 eV (0.6% of their mean size) from canonical CCSD(T) on average, and at most 0.04 eV (3%), and bound every complex a little too weakly.", "charges_and_bond_orders": "Charges, Wiberg's bond orders (both in intrinsic atomic orbitals) and frontier levels are ωB97M-V's in SMD. Atoms are numbered by their lines in that point's own structure, and angles are in degrees.", "free_energies": "A free energy adds to each method's energy the zero-point and thermal terms of a rigid rotor and harmonic oscillator, with Grimme's free-rotor entropy for soft modes, at 1 mol/L. Each state is the lowest arrangement that was found for it, with no symmetry number or entropy of conformers, so values are for one bond. Changes of conformer and of hydrogen bonds, the moves of protons away from an intermediate's centre or within the reactants' and products' complexes, and a metal's uptake of water are all taken to be fast.", "barriers_and_rates": "The barrier is the largest rise in free energy along the path, from the separate reactants, their complex, or any intermediate that is reached before that rise's top. B3LYP-D4, with estimated thermal terms, judges which minima off the path are so reached. But where such a minimum seemed deep enough to raise the barrier, and its way in lay within about 30 kJ/mol of that top, ωB97M-V at 25 °C settles it for all methods. Every method's barrier is along the path that is lowest by ωB97M-V, which needn't be its own lowest. Rates are Eyring's, with no tunnelling or recrossing. The continuum is that of pure water at 25 °C at every temperature, which is a rough stand-in for a hot or concentrated bath, and its own entropy is counted in the energy. Bringing molecules together costs a gas's entropy here, so a barrier from the separate reactants probably grows too fast with temperature, by roughly 15 kJ/mol in 100 K, and these rates give no reliable activation energy."}, "known_errors": "These calculations missed their check against measurements, in every method. On 31 measured rates of molecules in water, ωB97M-V's barriers are 13 kJ/mol (17%) off on average, which is over a hundredfold in rate. It orders 49 of 53 clearly different pairs of molecules' rates rightly, but its differences are about as far off as the measured ones are large. Against 19 etch rates of Si, Ge and their compounds, each taken as one site's barrier, it's 27 kJ/mol (30%) off, and orders only 16 of 21 clear pairs rightly, so it doesn't predict selectivities. Its 22 activation energies are 30 kJ/mol (51%) too low on average. No molecule tested an oxidation, fluoride's attack on Si, or any bond of Si or Ge but Si–O, and nothing tested HfO₂, ZrO₂, a low-k film or any III–V compound but AlN. For metals, ωB97M-V's barriers are 15 kJ/mol (29%) too low on average for eight exchanges on dissolved Al and Ga. Against nine etch rates of metals' oxides they are 44 (54%) too low, and order only 8 of 14 clear pairs rightly. In our own tests, three new searches in place of the one, with an earlier and less thorough way of following them up, moved 102 barriers by 4 kJ/mol (6%) on average, 13 of them by over 10, and by at most 26. Converging and vibrating the structures again in a triple-zeta basis on every atom moved 21 smaller cases' barriers by 1.2 kJ/mol (1.4%) on average, and by at most 4. The forces leave out the grid's response. Adding it, on a finer grid, moved 34 structures' free energies by 0.3 kJ/mol on average (0.4% of a typical barrier), and by at most 3.", "separate_reactants": {"about": "The zero of every level is the cluster alone at 1 mol/L, and the etchant together with its waters at 1 mol/L, each in the continuum. Its metal has taken up no more water there, so the other levels include any that it then binds.", "cluster": {"centre": "Cd2", "centre's_charge": 1.43, "centre's_neighbours": [{"atoms": "Cd2–Se5", "group": "SeH, which leaves", "length_ang": 2.551, "bond_order": 0.45, "charge": -0.75}, {"atoms": "Cd2–O1", "group": "OH", "length_ang": 2.111, "bond_order": 0.25, "charge": -1.2, "hydrogen_bonds_accepted": 0, "angle_from_the_leaving_atom": 150}, {"atoms": "Cd2–O3", "group": "OH₂", "length_ang": 2.425, "bond_order": 0.06, "charge": -0.81, "hydrogen_bonds_accepted": 0, "angle_from_the_leaving_atom": 106}, {"atoms": "Cd2–O4", "group": "OH₂", "length_ang": 2.416, "bond_order": 0.06, "charge": -0.81, "hydrogen_bonds_accepted": 0, "angle_from_the_leaving_atom": 107}], "highest_filled_eV": -8.669, "lowest_empty_eV": 0.51, "imaginary_modes_counted_as_real_per_cm": ["85i", "64i"]}, "etchant_with_its_waters": {"molecules": "HF + 3 H₂O", "highest_filled_eV": -11.694}}, "mechanism": "binding first: the metal takes a new group, beside its waters or in place of one, and the bond breaks afterwards", "lowest_path_found": [{"point": "the reactants' complex", "molecules": "CdSeH₁₁O₅⁺ + F⁻ + H₂O", "free_energy_at_25_C_kJ_per_mol": {"ωB97M-V": -44.8, "PBE0-D3(BJ)": -36.4, "r²SCAN-D4": -47.2, "LC-ωPBE-D3(BJ)": -41.3, "ωB97M-V in C-PCM": -54.9}, "energy_without_thermal_terms_by_ωB97M-V_kJ_per_mol": -107.6, "centre": "Cd2", "centre's_charge": 1.48, "centre's_neighbours": [{"atoms": "Cd2–Se5", "group": "SeH, which leaves", "length_ang": 2.622, "bond_order": 0.37, "charge": -0.8}, {"atoms": "Cd2–O1", "group": "OH₂", "length_ang": 2.399, "bond_order": 0.09, "charge": -0.84, "hydrogen_bonds_accepted": 0, "angle_from_the_leaving_atom": 101}, {"atoms": "Cd2–O3", "group": "OH₂", "length_ang": 2.36, "bond_order": 0.1, "charge": -0.84, "hydrogen_bonds_accepted": 0, "angle_from_the_leaving_atom": 176}, {"atoms": "Cd2–O4", "group": "OH₂", "length_ang": 2.405, "bond_order": 0.08, "charge": -0.85, "hydrogen_bonds_accepted": 0, "angle_from_the_leaving_atom": 101}, {"atoms": "Cd2–O7", "group": "OH₂", "length_ang": 2.455, "bond_order": 0.07, "charge": -0.81, "hydrogen_bonds_accepted": 0, "angle_from_the_leaving_atom": 97}, {"atoms": "Cd2–O8", "group": "OH₂", "length_ang": 2.467, "bond_order": 0.07, "charge": -0.81, "hydrogen_bonds_accepted": 0, "angle_from_the_leaving_atom": 98}]}, {"point": "saddle 1", "what": "Between the two ends of its descents, Cd2–F6 forms.", "unstable_mode_per_cm": "65i", "that_mode_mostly_changes": ["Cd2–F6"], "free_energy_at_25_C_kJ_per_mol": {"ωB97M-V": -31.6, "PBE0-D3(BJ)": -25.5, "r²SCAN-D4": -36.3, "LC-ωPBE-D3(BJ)": -28.0, "ωB97M-V in C-PCM": -39.2}, "energy_without_thermal_terms_by_ωB97M-V_kJ_per_mol": -100.0, "centre": "Cd2", "centre's_charge": 1.47, "centre's_neighbours": [{"atoms": "Cd2–Se5", "group": "SeH, which leaves", "length_ang": 2.591, "bond_order": 0.41, "charge": -0.78}, {"atoms": "Cd2–O1", "group": "OH₂", "length_ang": 2.37, "bond_order": 0.09, "charge": -0.83, "hydrogen_bonds_accepted": 0, "angle_from_the_leaving_atom": 157}, {"atoms": "Cd2–O3", "group": "OH₂", "length_ang": 2.406, "bond_order": 0.09, "charge": -0.83, "hydrogen_bonds_accepted": 0, "angle_from_the_leaving_atom": 101}, {"atoms": "Cd2–O4", "group": "OH₂", "length_ang": 2.412, "bond_order": 0.08, "charge": -0.83, "hydrogen_bonds_accepted": 0, "angle_from_the_leaving_atom": 96}, {"atoms": "Cd2–F6", "group": "F", "length_ang": 2.743, "bond_order": 0, "charge": -0.71, "hydrogen_bonds_accepted": 3, "angle_from_the_leaving_atom": 98}, {"atoms": "Cd2–O7", "group": "OH₂", "length_ang": 2.378, "bond_order": 0.08, "charge": -0.81, "hydrogen_bonds_accepted": 0, "angle_from_the_leaving_atom": 115}]}, {"point": "intermediate 1", "what": "an intermediate with the bond whole, and a new group other than water on the metal", "molecules": "CdSeH₅O₂F + 4 H₂O", "free_energy_at_25_C_kJ_per_mol": {"ωB97M-V": -43.1, "PBE0-D3(BJ)": -45.5, "r²SCAN-D4": -47.1, "LC-ωPBE-D3(BJ)": -41.2, "ωB97M-V in C-PCM": -50.3}, "energy_without_thermal_terms_by_ωB97M-V_kJ_per_mol": -113.4, "centre": "Cd2", "centre's_charge": 1.46, "centre's_neighbours": [{"atoms": "Cd2–Se5", "group": "SeH, which leaves", "length_ang": 2.547, "bond_order": 0.47, "charge": -0.74}, {"atoms": "Cd2–O1", "group": "OH₂", "length_ang": 2.335, "bond_order": 0.1, "charge": -0.83, "hydrogen_bonds_accepted": 0, "angle_from_the_leaving_atom": 124}, {"atoms": "Cd2–O4", "group": "OH₂", "length_ang": 2.284, "bond_order": 0.11, "charge": -0.86, "hydrogen_bonds_accepted": 0, "angle_from_the_leaving_atom": 124}, {"atoms": "Cd2–F6", "group": "F", "length_ang": 2.199, "bond_order": 0.11, "charge": -0.76, "hydrogen_bonds_accepted": 2, "angle_from_the_leaving_atom": 123}]}, {"point": "saddle 2", "what": "Between the two ends of its descents, Cd2–O9 forms and Cd2–Se5 breaks.", "unstable_mode_per_cm": "60i", "that_mode_mostly_changes": ["Cd2–Se5"], "free_energy_at_25_C_kJ_per_mol": {"ωB97M-V": 15.6, "PBE0-D3(BJ)": 30.8, "r²SCAN-D4": 15.2, "LC-ωPBE-D3(BJ)": 23.8, "ωB97M-V in C-PCM": 9.4}, "energy_without_thermal_terms_by_ωB97M-V_kJ_per_mol": -49.0, "centre": "Cd2", "centre's_charge": 1.57, "centre's_neighbours": [{"atoms": "Cd2–Se5", "group": "SeH, which leaves", "length_ang": 3.389, "bond_order": 0.07, "charge": -0.82}, {"atoms": "Cd2–O1", "group": "OH₂", "length_ang": 2.428, "bond_order": 0.08, "charge": -0.81, "hydrogen_bonds_accepted": 0, "angle_from_the_leaving_atom": 142}, {"atoms": "Cd2–O3", "group": "OH₂", "length_ang": 2.347, "bond_order": 0.1, "charge": -0.8, "hydrogen_bonds_accepted": 0, "angle_from_the_leaving_atom": 81}, {"atoms": "Cd2–O4", "group": "OH₂", "length_ang": 2.409, "bond_order": 0.09, "charge": -0.81, "hydrogen_bonds_accepted": 0, "angle_from_the_leaving_atom": 66}, {"atoms": "Cd2–F6", "group": "F", "length_ang": 2.185, "bond_order": 0.14, "charge": -0.81, "hydrogen_bonds_accepted": 1, "angle_from_the_leaving_atom": 97}, {"atoms": "Cd2–O8", "group": "OH₂", "length_ang": 2.425, "bond_order": 0.09, "charge": -0.83, "hydrogen_bonds_accepted": 0, "angle_from_the_leaving_atom": 142}, {"atoms": "Cd2–O9", "group": "OH₂", "length_ang": 2.423, "bond_order": 0.09, "charge": -0.81, "hydrogen_bonds_accepted": 0, "angle_from_the_leaving_atom": 66}]}, {"point": "the products' complex", "molecules": "CdH₁₀O₅F⁺ + SeH⁻ + H₂O", "free_energy_at_25_C_kJ_per_mol": {"ωB97M-V": 3.6, "PBE0-D3(BJ)": 16.3, "r²SCAN-D4": 3.1, "LC-ωPBE-D3(BJ)": 8.5, "ωB97M-V in C-PCM": 2.7}, "energy_without_thermal_terms_by_ωB97M-V_kJ_per_mol": -60.2, "centre": "Cd2", "centre's_charge": 1.59, "centre's_neighbours": [{"atoms": "Cd2–Se5", "group": "SeH, which leaves", "length_ang": 4.376, "bond_order": 0, "charge": -0.83}, {"atoms": "Cd2–O1", "group": "OH₂", "length_ang": 2.35, "bond_order": 0.11, "charge": -0.83, "hydrogen_bonds_accepted": 0}, {"atoms": "Cd2–O3", "group": "OH₂", "length_ang": 2.347, "bond_order": 0.1, "charge": -0.82, "hydrogen_bonds_accepted": 0}, {"atoms": "Cd2–O4", "group": "OH₂", "length_ang": 2.379, "bond_order": 0.1, "charge": -0.8, "hydrogen_bonds_accepted": 0}, {"atoms": "Cd2–F6", "group": "F", "length_ang": 2.187, "bond_order": 0.14, "charge": -0.81, "hydrogen_bonds_accepted": 1}, {"atoms": "Cd2–O7", "group": "OH₂", "length_ang": 2.367, "bond_order": 0.1, "charge": -0.8, "hydrogen_bonds_accepted": 0}, {"atoms": "Cd2–O9", "group": "OH₂", "length_ang": 2.361, "bond_order": 0.1, "charge": -0.81, "hydrogen_bonds_accepted": 0}]}], "barrier": {"at_25_C_kJ_per_mol": {"ωB97M-V": 60.4, "PBE0-D3(BJ)": 76.3, "r²SCAN-D4": 62.4, "LC-ωPBE-D3(BJ)": 65.2, "ωB97M-V in C-PCM": 64.4}, "range_over_the_methods_kJ_per_mol": 15.9, "that_range_as_percent_of_ωB97M-V's_barrier": 26, "by_ωB97M-V_it_runs": "from the reactants' complex to saddle 2", "its_parts_by_ωB97M-V_kJ_per_mol": {"energy_in_a_vacuum": 81.0, "the_continuum": -22.4, "zero_point_energy": -1.1, "thermal_enthalpy": -2.0, "minus_T_times_entropy": 4.9}, "the_same_rise_by_the_structures'_B3LYP-D4_kJ_per_mol": 67.9}, "rates": [{"celsius": 25, "barrier_by_ωB97M-V_kJ_per_mol": 60.4, "log10_of_the_rate_per_second_with_1_mol_per_L_of_etchant": {"ωB97M-V": 2.2, "PBE0-D3(BJ)": -0.6, "r²SCAN-D4": 1.9, "LC-ωPBE-D3(BJ)": 1.4, "ωB97M-V in C-PCM": 1.5}}, {"celsius": 80, "barrier_by_ωB97M-V_kJ_per_mol": 60.7, "log10_of_the_rate_per_second_with_1_mol_per_L_of_etchant": {"ωB97M-V": 3.9, "PBE0-D3(BJ)": 1.7, "r²SCAN-D4": 3.6, "LC-ωPBE-D3(BJ)": 3.2, "ωB97M-V in C-PCM": 3.3}}], "another_path": {"mechanism": "direct: no adduct of the new group was found to lie on the path", "points": ["the reactants' complex", {"point": "saddle 3", "what": "Between the two ends of its descents, Cd2–F6 forms, Cd2–O8 forms and Cd2–Se5 breaks.", "unstable_mode_per_cm": "62i", "that_mode_mostly_changes": ["Cd2–Se5"], "free_energy_at_25_C_kJ_per_mol": {"ωB97M-V": 17.0, "PBE0-D3(BJ)": 30.4, "r²SCAN-D4": 14.6, "LC-ωPBE-D3(BJ)": 24.4, "ωB97M-V in C-PCM": 11.2}, "energy_without_thermal_terms_by_ωB97M-V_kJ_per_mol": -48.0, "centre": "Cd2", "centre's_charge": 1.58, "centre's_neighbours": [{"atoms": "Cd2–Se5", "group": "SeH, which leaves", "length_ang": 3.451, "bond_order": 0.06, "charge": -0.83}, {"atoms": "Cd2–O3", "group": "OH₂", "length_ang": 2.351, "bond_order": 0.11, "charge": -0.8, "hydrogen_bonds_accepted": 0, "angle_from_the_leaving_atom": 92}, {"atoms": "Cd2–O4", "group": "OH₂", "length_ang": 2.33, "bond_order": 0.12, "charge": -0.82, "hydrogen_bonds_accepted": 0, "angle_from_the_leaving_atom": 83}, {"atoms": "Cd2–F6", "group": "F", "length_ang": 2.272, "bond_order": 0.11, "charge": -0.78, "hydrogen_bonds_accepted": 2, "angle_from_the_leaving_atom": 148}, {"atoms": "Cd2–O7", "group": "OH₂", "length_ang": 2.357, "bond_order": 0.11, "charge": -0.81, "hydrogen_bonds_accepted": 0, "angle_from_the_leaving_atom": 65}, {"atoms": "Cd2–O8", "group": "OH₂", "length_ang": 2.499, "bond_order": 0.07, "charge": -0.83, "hydrogen_bonds_accepted": 0, "angle_from_the_leaving_atom": 145}, {"atoms": "Cd2–O9", "group": "OH₂", "length_ang": 2.38, "bond_order": 0.1, "charge": -0.81, "hydrogen_bonds_accepted": 0, "angle_from_the_leaving_atom": 65}]}, "the products' complex"], "barrier_at_25_C_kJ_per_mol": {"ωB97M-V": 61.8, "PBE0-D3(BJ)": 75.8, "r²SCAN-D4": 61.8, "LC-ωPBE-D3(BJ)": 65.7, "ωB97M-V in C-PCM": 66.2}}, "net_reaction": {"about": "That bond's reaction with the neutral reagent, between separate molecules in the continuum with no explicit water, each at 1 mol/L but for water, which is pure. Against eight measured equilibria, ωB97M-V's net reactions are 28 kJ/mol (109%) too favourable for the four in which HF replaces a borate's OH, and 6 (47%) off on average for the rest. Against the NBS tables (Wagman et al., J. Phys. Chem. Ref. Data 11, Suppl. 2, 1982), ωB97M-V in SMD hydrates a lone HF 14 kJ/mol (43%) too weakly, and a water 4 kJ/mol (16%) too strongly, which by itself makes the side with HF too high.", "smiles": "F + [OH][Cd](<-[OH2])(<-[OH2])[SeH] >> [OH][Cd](<-[OH2])(<-[OH2])[F] + [SeH2]", "free_energy_at_25_C_kJ_per_mol": {"ωB97M-V": 41.1, "PBE0-D3(BJ)": 51.3, "r²SCAN-D4": 41.6, "LC-ωPBE-D3(BJ)": 37.8, "CCSD(T)": 45.9, "ωB97M-V in C-PCM": 48.0}, "energy_without_thermal_terms_by_ωB97M-V_kJ_per_mol": 51.9}, "starts_in_the_search": 10194, "series": ["Cd(OH)(H₂O)₂ bound to a chalcogen, in which what changes is the group that leaves", "Cd(OH)(H₂O)₂–SeH with each etchant"], "structures_ang": {"the separate cluster": ["O -1.978 -0.094 1.441", "Cd -0.299 -0.751 0.345", "O 1.043 1.238 0.693", "O -1.027 0.287 -1.712", "Se 1.343 -2.600 -0.281", "H -2.199 -0.763 2.105", "H 0.652 1.797 1.385", "H 1.923 1.005 1.032", "H -1.322 1.201 -1.564", "H -0.291 0.363 -2.340", "H 2.155 -1.682 -1.102"], "the reactants' complex": ["O -0.099 -0.263 1.978", "Cd 0.367 0.891 -0.073", "O 0.751 -1.320 -0.800", "O -1.829 0.469 -0.958", "Se 0.133 3.393 0.679", "F -1.677 -2.096 -1.087", "O 2.768 0.659 0.380", "O 1.031 1.315 -2.410", "O -1.902 -2.206 1.484", "H -0.769 -0.988 1.842", "H 1.210 -1.313 -1.653", "H -0.154 -1.717 -0.977", "H -1.888 -0.528 -1.033", "H -2.501 0.726 -0.308", "H 1.138 3.255 1.750", "H -0.518 0.364 2.588", "H 2.929 -0.076 0.993", "H 3.069 1.449 0.858", "H 0.320 1.039 -3.012", "H 1.091 2.277 -2.527", "H -1.848 -2.251 0.487", "H -1.622 -3.079 1.799"], "saddle 1": ["O -1.866 0.380 0.688", "Cd 0.460 0.624 0.308", "O -0.365 1.723 -1.667", "O 0.562 -0.462 2.459", "Se 2.844 -0.049 -0.452", "F -0.870 -1.619 -0.542", "O 0.316 2.714 1.433", "O 0.303 -2.922 1.361", "O -0.938 -0.599 -2.919", "H -1.791 -0.486 0.204", "H -0.892 -1.082 -2.046", "H 0.371 2.190 -2.094", "H -0.237 -0.283 2.980", "H 0.492 -1.418 2.193", "H 2.617 0.360 -1.850", "H -2.369 0.966 0.101", "H -0.114 2.625 2.300", "H 1.201 3.064 1.630", "H -0.130 -2.498 0.567", "H 1.166 -3.230 1.046", "H -0.562 0.946 -2.258", "H -0.199 -0.943 -3.442"], "intermediate 1": ["O 1.494 -2.312 0.049", "Cd 1.414 -0.207 -0.957", "O -0.167 2.988 0.385", "O -0.784 -0.594 -1.443", "Se 3.131 0.631 -2.642", "F 1.091 0.768 0.988", "O -0.779 -0.333 2.452", "O -1.143 -2.309 0.672", "O -2.081 1.738 -1.100", "H 0.556 -2.518 0.294", "H 0.366 2.187 0.635", "H 0.432 3.537 -0.141", "H -1.306 0.247 -1.332", "H -1.106 -1.220 -0.753", "H 4.051 1.084 -1.582", "H 1.766 -3.005 -0.573", "H -0.040 0.098 1.945", "H -0.391 -0.593 3.301", "H -1.107 -1.664 1.429", "H -1.779 -2.999 0.915", "H -1.408 2.271 -0.602", "H -2.209 2.206 -1.939"], "saddle 2": ["O -0.327 2.075 -1.235", "Cd -0.242 -0.024 -0.018", "O -0.308 -1.219 -2.038", "O -2.597 0.335 -0.377", "Se -2.197 -2.623 0.935", "F -0.275 1.031 1.895", "O 2.087 2.074 1.794", "O 2.061 0.585 -0.473", "O 0.982 -1.878 0.949", "H -1.063 2.090 -1.867", "H -0.789 -2.047 -1.867", "H 0.580 -1.497 -2.315", "H -2.858 -0.531 0.021", "H -2.937 1.009 0.235", "H -2.117 -3.299 -0.374", "H 2.014 3.030 1.656", "H 1.148 1.749 1.918", "H 0.473 2.181 -1.775", "H 2.617 -0.196 -0.334", "H 2.243 1.175 0.304", "H 0.164 -2.395 1.148", "H 1.341 -1.626 1.816"], "the products' complex": ["O 1.611 1.330 -1.166", "Cd 0.239 0.037 0.237", "O 0.597 -1.797 -1.183", "O -1.667 0.260 -1.170", "Se -2.387 -3.274 -0.901", "F -0.233 1.768 1.488", "O 2.178 -0.587 1.442", "O 0.929 3.610 0.108", "O -1.032 -1.455 1.553", "H 1.293 1.318 -2.083", "H -0.262 -2.295 -1.191", "H 1.245 -2.416 -0.811", "H -2.052 -0.640 -1.186", "H -2.351 0.818 -0.764", "H -3.286 -2.389 -1.667", "H 2.866 0.098 1.389", "H 1.995 -0.684 2.390", "H 1.469 2.260 -0.842", "H 1.633 4.026 0.628", "H 0.462 2.986 0.736", "H -1.558 -1.984 0.900", "H -1.690 -0.988 2.093"], "saddle 3": ["O -0.464 2.667 1.895", "Cd -0.155 -0.361 -0.072", "O -0.369 -2.676 0.284", "O 0.178 1.883 -0.602", "Se 2.781 -0.788 -1.834", "F -1.178 0.175 1.885", "O -0.436 -0.819 -2.367", "O -2.642 -0.178 -0.245", "O 1.823 -0.334 1.250", "H -1.246 3.235 1.959", "H 0.424 -3.144 -0.026", "H -0.430 -2.886 1.231", "H 0.021 2.355 0.260", "H 1.113 2.023 -0.824", "H 2.815 0.672 -2.046", "H 0.527 -0.935 -2.565", "H -0.836 -1.693 -2.505", "H -0.802 1.732 2.000", "H -2.534 0.078 0.698", "H -2.893 0.637 -0.706", "H 1.869 -1.110 1.833", "H 2.432 -0.534 0.496"]}, "run_times": ["search by a learned potential (OrbMol-v2) plus a model of solvation, 6 runs (11 to 22 atoms): 93 to 1,648 s each on 16 vCPUs (AMD EPYC, Intel Xeon).", "convergence of saddles, with the descents to their ends, by B3LYP-D4 in C-PCM water, in PySCF, 6 runs (22 atoms): 390 to 1,005 s each on 8 vCPUs (AMD EPYC, Intel Xeon).", "relaxation of the lowest candidates by B3LYP-D4 in C-PCM water, in PySCF, 5 runs (22 atoms): 147 to 436 s each on 8 vCPUs (AMD EPYC).", "vibrations by B3LYP-D4 in C-PCM water, in PySCF, 9 runs (22 atoms): 442 to 997 s each on 16 vCPUs (AMD EPYC, Intel Xeon).", "def2-TZVPD single points in PySCF, in four functionals in SMD water, and in ωB97M-V also in C-PCM and a vacuum, 17 runs (2 to 22 atoms): 11 to 914 s each on 4 vCPUs (AMD EPYC, Intel Xeon).", "relaxation of the lowest candidates by B3LYP-D4 in C-PCM water, in PySCF, 10 runs (2 to 11 atoms): 12 to 311 s each on 4 vCPUs (AMD EPYC, Intel Xeon).", "vibrations by B3LYP-D4 in C-PCM water, in PySCF, 6 runs (2 to 11 atoms): 7 to 289 s each on 4 vCPUs (AMD EPYC, Intel Xeon).", "search by a learned potential (OrbMol-v2) plus a model of solvation, 3 runs (2 to 10 atoms): 11 to 213 s each on 4 vCPUs (AMD EPYC)."]}